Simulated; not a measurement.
{"formula": "Mg30NiFeO32", "space_group": "P4/mmm", "property": "electric field gradients and quadrupole couplings", "method": {"name": "r²SCAN+U (U = 2.4 eV on Ni and 2.5 eV on Fe)", "program": "our DFT code", "known_error": "In our tests on 74 crystals, none a known magnet or with a U, 83 quadrupole couplings lay typically 10% from the measured ones, but small ones can be far off, and in four salts with nearly degenerate d orbitals Fe's Mössbauer splittings were mostly 1.6 to 3 times too large."}, "notes": ["The gradients are for atoms at rest. Vzz is the tensor's principal value of largest size. A coupling is the size of eQVzz/h, for the isotope's tabulated quadrupole moment Q (Stone, IAEA, INDC(NDS)-0833, 2021). A site's number counts its element's sites in the structure's order.", "The gradient at Ni is less sure than the known error says. In our repeats of gradients over 0.3 × 10²¹ V/m² that passed our other checks, our DFT code's and VASP's sizes differed by over a quarter at 17 of 48 sites of Ni and 12 of 44 of Ir, against 4% of all others.", "The gradients are those of the magnetic state, whose order, uneven filling of the orbitals or slight distortion can give a site a gradient or an asymmetry that the structure's symmetry forbids. Where it makes a site's atoms differ, the largest is given. An NQR line leaves out the hyperfine field of that order, which would split it.", "The remaining notes are on the crystal's structure and ground state.", "In our tests on oxides, the gap in r²SCAN with a U missed measured ones by 0.5 eV on average, and was about as often too wide as too narrow.", "r²SCAN+U can choose the wrong magnetic order, or give one to a crystal that really has none."], "caution": "The crystal's structure or ground state is in some doubt; see the notes after the results.", "structure": {"cell": {"a": 8.425, "c": 8.401}, "sites": [["Mg", "1a", 0, 0, 0], ["Mg", "1c", 0.5, 0.5, 0], ["Mg", "2e", 0, 0.5, 0.5], ["Mg", "2f", 0, 0.5, 0], ["Mg", "4j", 0.2499, 0.2499, 0], ["Mg", "4k", 0.2497, 0.2497, 0.5], ["Mg", "8s", 0.2493, 0, 0.2508], ["Mg", "8t", 0.2485, 0.5, 0.2502], ["Ni", "1b", 0, 0, 0.5], ["Fe", "1d", 0.5, 0.5, 0.5], ["O", "2g", 0, 0, 0.2484], ["O", "2h", 0.5, 0.5, 0.2498], ["O", "4i", 0, 0.5, 0.2491], ["O", "4l", 0.2498, 0, 0], ["O", "4m", 0.2504, 0, 0.5], ["O", "4n", 0.2504, 0.5, 0], ["O", "4o", 0.2432, 0.5, 0.5], ["O", "8r", 0.2501, 0.2501, 0.2502]], "relaxed_in": "r²SCAN+U (U = 2.4 eV on Ni and 2.5 eV on Fe)", "starting_structure": "a calculated one from the Materials Project"}, "values": {"sites": {"Mg1": {"Vzz_1e21_V_per_m2": 0.0}, "Mg2": {"Vzz_1e21_V_per_m2": 0.182, "asymmetry": 0.0, "Vzz_axis": "along c (towards a neighbouring O)", "isotope": "25Mg", "quadrupole_coupling_size_MHz": 0.875, "highest_NQR_line_MHz": 0.263}, "Mg3": {"Vzz_1e21_V_per_m2": -0.77, "asymmetry": 0.26, "Vzz_axis": "at right angles to c (towards a neighbouring O)", "isotope": "25Mg", "quadrupole_coupling_size_MHz": 3.69, "highest_NQR_line_MHz": 1.09}, "Mg4": {"Vzz_1e21_V_per_m2": -0.22, "asymmetry": 0.33, "Vzz_axis": "along c (towards a neighbouring O)", "isotope": "25Mg", "quadrupole_coupling_size_MHz": 1.05, "highest_NQR_line_MHz": 0.309}, "Mg5": {"Vzz_1e21_V_per_m2": -0.048, "asymmetry": 0.37, "Vzz_axis": "along c (towards a neighbouring O)", "isotope": "25Mg", "quadrupole_coupling_size_MHz": 0.232, "highest_NQR_line_MHz": 0.068}, "Mg6": {"Vzz_1e21_V_per_m2": 0.187, "asymmetry": 0.3, "Vzz_axis": "at right angles to c", "isotope": "25Mg", "quadrupole_coupling_size_MHz": 0.898, "highest_NQR_line_MHz": 0.265}, "Mg7": {"Vzz_1e21_V_per_m2": -0.089, "asymmetry": 0.2, "Vzz_axis": "towards a neighbouring O", "isotope": "25Mg", "quadrupole_coupling_size_MHz": 0.429, "highest_NQR_line_MHz": 0.128}, "Mg8": {"Vzz_1e21_V_per_m2": 0.11, "asymmetry": 0.75, "Vzz_axis": "at 17° to its shortest bond (to O)", "isotope": "25Mg", "quadrupole_coupling_size_MHz": 0.531, "highest_NQR_line_MHz": 0.146}, "Ni": {"Vzz_1e21_V_per_m2": 0.35, "asymmetry": 0.0, "isotope": "61Ni", "quadrupole_coupling_size_MHz": 1.36, "highest_NQR_line_MHz": 0.678}, "Fe": {"Vzz_1e21_V_per_m2": 18.2, "asymmetry": 0.0}, "O1": {"Vzz_1e21_V_per_m2": 2.32, "asymmetry": 0.0, "isotope": "17O", "quadrupole_coupling_size_MHz": 1.44, "highest_NQR_line_MHz": 0.431}, "O2": {"Vzz_1e21_V_per_m2": 1.26, "asymmetry": 0.0, "isotope": "17O", "quadrupole_coupling_size_MHz": 0.783, "highest_NQR_line_MHz": 0.235}, "O3": {"Vzz_1e21_V_per_m2": 0.165, "asymmetry": 0.17, "isotope": "17O", "quadrupole_coupling_size_MHz": 0.102, "highest_NQR_line_MHz": 0.03}, "O4": {"Vzz_1e21_V_per_m2": 0.023, "asymmetry": 0.31, "isotope": "17O", "quadrupole_coupling_size_MHz": 0.014, "highest_NQR_line_MHz": 0.004}, "O5": {"Vzz_1e21_V_per_m2": 2.39, "asymmetry": 0.07, "isotope": "17O", "quadrupole_coupling_size_MHz": 1.48, "highest_NQR_line_MHz": 0.444}, "O6": {"Vzz_1e21_V_per_m2": 0.022, "asymmetry": 0.62, "isotope": "17O", "quadrupole_coupling_size_MHz": 0.014, "highest_NQR_line_MHz": 0.004}, "O7": {"Vzz_1e21_V_per_m2": 1.04, "asymmetry": 0.72, "isotope": "17O", "quadrupole_coupling_size_MHz": 0.644, "highest_NQR_line_MHz": 0.178}, "O8": {"Vzz_1e21_V_per_m2": 0.086, "asymmetry": 0.59, "isotope": "17O", "quadrupole_coupling_size_MHz": 0.053, "highest_NQR_line_MHz": 0.015}}}, "ground_state": {"method": "r²SCAN+U", "program": "our DFT code", "energy_above_hull_meV_per_atom": 5, "magnetic_order": "ferrimagnetic", "kind_of_order_is_decided_in_this_method": false}, "notes_on_the_results": {"notes": ["At Mg1, Vzz is under 0.005 in size, and is counted as zero.", "The remaining notes are on the crystal's structure and ground state.", "The lowest calculated mixture of competing phases rests on the fitted energy of Ni, with which that metal's compounds are usually off by 0.1 eV for each of its atoms, and seldom by over 0.3. Alloys and other metal-rich compounds of Ni are left out in r²SCAN+U, and one of them might lower the mixture.", "The magnetic order is undecided, since the lowest states are too close to rank with confidence.", "The electrons with a U may settle in several states, and this is the lowest that a search found in this cell."]}, "run_times": {"this_property": ["Our DFT code, r²SCAN+U single point with electric field gradients (64 atoms, 150 k-points, spin-polarised): 3.0 min on 16 vCPUs (Intel Xeon)."]}}